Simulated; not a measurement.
{"step": "Ru(PhEt)(chd)* → Ru(chd)* + PhEt*", "covered_by": "PhEt*, 2 in the cell, or 1.3 a nm²", "abbreviations": {"PhEt": "ethylbenzene, C8H10", "chd": "1,3-cyclohexadiene, C6H8"}, "face": "Ru(0001)", "about": "Part of a network of reactions for the thermal atomic layer deposition of Ru on itself. The slab was cut from the crystal at rev-vdW-DF2's lattice (a = 2.711, c = 4.276 Å), and is 6.4 Å thick, with its lowest 50% of atoms held. In rev-vdW-DF2's tests of this slab with Cl, CO and an adatom, a finer k-mesh than the energies' moved an energy of adsorption by up to 0.01 eV (0.5%), a wider cell (where the site was the same) by 0.01 eV (0.6%), and more held layers by 0.07 eV (3.3%), where the percentages are of those energies' mean size.", "method": "Plane-wave PAW DFT in our DFT code. rev-vdW-DF2 made the structures and vibrations, from starts that learned potentials proposed, and r²SCAN+rVV10, optB88-vdW and RPBE are single points on those structures. optB88-vdW is close kin to rev-vdW-DF2, so their agreement shows little. RPBE has no dispersion, so it binds large fragments too weakly, to the slab and to each other. A star marks what is adsorbed. Energies are electronic, with no zero-point energy unless they say so. PET-MAD ran with D3 dispersion. The slab is Ru100, with its lowest 50 atoms held, in a cell of 1.59 nm² by 27.5 Å, with a dipole correction. Its k-mesh is 2×2 shifted for structures and 3×3 shifted for energies, which are extrapolated from a Gaussian smearing of 0.2 eV. Each energy had a search for lower electronic states. rev-vdW-DF2's also tested for a magnet, and the other methods have spin only where it found one. In a bond or a structure the slab's atoms are marked (s) and the layer's (l), and z is from the slab's highest atom under the layer alone. Atoms count as bonded within 1.22 times the sum of their covalent radii plus 0.1 Å, and hollows of different stacking aren't told apart. Wavenumbers are with the slab held still, so by the reduced mass the stretch of a bond to one of its atoms is too low, by up to about half where that atom is much the lighter. The layer is held still too, so the stretch of a heavy atom's bond to one of its light atoms can be several times too low. The layer's copies are spectators, and whatever the equation names is added to them. Every structure has that same count, which stay whole on the slab but are arranged anew, and its energy is taken against the layer alone, as its own search arranged it, which needn't be the lowest way. What is added can squeeze the spectators into the rest of a small cell, which can cost more than on a wide face at this coverage. Only a metal atom that is added, bare or in a complex, may bond to spectators, and not if one of its ligands is their like. Any other bond to one counts as another species, and so as another step. Whether such a layer would form, or last at a process's temperature, isn't tested here. Each reactant and product is at its lowest found, in a cell of its own with the whole layer. But Ru(PhEt)(chd)* was sought by landing the free molecule, so a lower form may lie behind a barrier. A path may pass through such a form, and the values still count from the given one.", "the_layer_alone_in_rev-vdW-DF2": {"copies_by_their_bonds": {"C to 1 Ru (×5)": 2}}, "search": "The learned potential PET-MAD began 32 scans, tried tops in 48 further arrangements of the spectators, and refined the lowest. DFT tried 4 of its lowest paths, and a lower one may exist. Moves between sites, of the spectators too, are taken to be faster than the step.", "known_errors": ["Against 15 barriers of small molecules on Ru, Rh, Ir and NiAl, derived from measurements (three are those of functionals that match molecular beams, one of them RPBE), the mean absolute error was 0.41 eV (46% of the mean size) in rev-vdW-DF2, 0.50 (55%) in r²SCAN+rVV10, 0.35 (39%) in optB88-vdW and 0.16 (18%) in RPBE. On average rev-vdW-DF2 put the 7 from the gas 0.56 eV (77%) too low, the 5 splittings on the surface 0.29 eV (31%) too low and the 3 recombinations 0.28 eV (22%) too high. In rev-vdW-DF2, 29 differences between them of over 0.2 eV (0.87 on average) were 58% off, and 86% had the right sign. So rev-vdW-DF2 missed our pass mark (0.2 eV and 25%, with differences under 50% off and 85% right in sign). RPBE met it. Trends between faces are barely tested. No measured case had a halogen, a precursor or a large ligand, or was on Mo or a silicide.", "In all 26 whole reactions that were checked against tabulated enthalpies (of metal halides, carbonyls and RuO₄), all four methods put the way from the gaseous precursor to the film too far uphill, by a mean 1.6 to 1.9 eV a molecule (47% to 57% of the mean size). Their spread doesn't show this error, and how it's shared among the steps is unknown.", "That check is of clean faces. Among spectators only two values were checked, water's binding among O on Ru and CO's barrier to burning among O on Rh (with 0.44 of a layer, against the measured 0.5), and the mean absolute error was 0.18 eV (20% of the mean size) in rev-vdW-DF2, 0.33 (37%) in r²SCAN+rVV10, 0.18 (21%) in optB88-vdW and 0.27 (30%) in RPBE. These are too few for a pass.", "A lower arrangement may exist. A fragment that is no step's reactant has seldom had such a start.", "Of 161 random states and tops on covered faces, a search twice as long from another seed found one lower by over 0.1 eV for 29 (18%), by 1.12 eV at most, and only a higher one for 25. It found one for 1 of the 2 that had none.", "In 14 random cases with no spin in the narrower cells, VASP's r²SCAN+rVV10 gave the saddles' heights over their two ends within 0.008 eV of this program's on average (1.0% of their mean size), and 0.04 eV at worst."], "outcome": "The top is a saddle that was converged on DFT's forces, with a negative curvature along its mode. DFT relaxations from its two sides gave the structures before and after it. Those could stop at 0.05 eV/Å, so either may be a shelf and no true minimum. The saddle's mode hardly changes the reacting Ru–C distance, so it's mainly another motion, such as a turn, a slide or an approach to the slab.", "top_above_the_reactants_eV": {"covered": {"rev-vdW-DF2": 1.06, "r²SCAN+rVV10": 1.16, "optB88-vdW": 1.07, "RPBE": 1.58, "range": "0.52 eV, 43% of their mean size (0.10 eV without RPBE)"}}, "top_above_the_free_molecule_eV": {"covered": {"rev-vdW-DF2": -0.2, "r²SCAN+rVV10": -0.45, "optB88-vdW": -0.31, "RPBE": 2.72, "range": "3.17 eV, 345% of their mean size (0.25 eV without RPBE)", "signs": "differ, but only by RPBE's"}}, "rates": {"about": "By transition-state theory, at kT/h over the highest in free energy of the top and the two sides, with no tunnelling, diffusion or count of equivalent paths. Where two fragments meet, a constant is per site, and is to be multiplied by both coverages. The adsorbate's atoms vibrate harmonically on a rigid slab, with imaginary modes and those under 50 cm⁻¹ raised to that, which understates the entropy of what is loosely bound. They leave out the layer's own vibrations and the entropy of its arrangements. The products apart have no energy here, so no rise to them is counted.", "°C": [200, 300, 400], "forward": {"rev-vdW-DF2_zero_point_change_to_the_top_eV": -0.07, "rev-vdW-DF2_prefactor_over_the_top_at_300_°C_per_s": "1.8e+13", "log10_rate_constant_per_s": {"rev-vdW-DF2": [2.6, 4.5, 5.8], "r²SCAN+rVV10": [1.5, 3.6, 5.1], "optB88-vdW": [2.5, 4.4, 5.8], "RPBE": [-2.9, 0.0, 2.0], "range": [5.5, 4.5, 3.8], "range_without_RPBE": [1.1, 0.9, 0.7]}}, "from_the_gas": {"about": "Of an ideal gas that is trapped at every collision, and then either leaves or takes this step, on 15 sites a nm². It assumes a free way to where the path begins, which may be a ready hole in the layer, so the real chance may be orders of magnitude lower.", "collisions_per_site_and_s_at_10_Pa": [4800.0, 4300.0, 4000.0], "log10_chance_per_collision_if_the_way_in_is_free": {"rev-vdW-DF2": [-1.8, -2.2, -2.5], "r²SCAN+rVV10": [-0.1, -0.3, -0.7], "optB88-vdW": [-0.7, -1.2, -1.7], "RPBE": [-32.8, -27.9, -24.3], "range": [32.7, 27.6, 23.6], "range_without_RPBE": [1.7, 1.9, 1.8]}}}, "in_rev-vdW-DF2": {"apart": {"Ru(PhEt)(chd)*": "C to 1 Ru (×5)"}, "along_the_path": {"before": {"eV_against_the_top_on_the_structures_mesh": -0.99, "parting_Ru1–C14_Å": 2.24, "bonded": "C to 1 Ru (×5)"}, "top": {"eV_against_the_top_on_the_structures_mesh": 0.0, "parting_Ru1–C14_Å": 2.23, "bonded": "C to 1 Ru (×5)"}, "after": {"eV_against_the_top_on_the_structures_mesh": -2.56, "parting_Ru1–C14_Å": 3.64, "bonded": "Ru to 3 Ru; C to 1 Ru (×6); H to 1 Ru"}}, "at_the_top": {"bonds_to_the_slab_Å": {"C9–Ru(s)": [2.48], "C10–Ru(s)": [2.17], "C12–Ru(s)": [2.49], "C14–Ru(s)": [2.12], "C18–Ru(s)": [2.22]}, "own_bonds_Å": {"C2–C6": 1.54, "C6–C9": 1.51, "C9–C10": 1.46, "C10–C12": 1.45, "Ru1–C14": 2.23, "C12–C14": 1.45, "Ru1–C16": 2.25, "C14–C16": 1.46, "C9–C18": 1.43, "C16–C18": 1.45, "Ru1–C20": 2.12, "Ru1–C22": 2.11, "C20–C22": 1.43, "Ru1–C24": 2.1, "C22–C24": 1.44, "C24–C26": 1.52, "C26–C29": 1.54, "Ru1–C32": 2.1, "C20–C32": 1.44, "C29–C32": 1.52}, "bader_charge_e": -0.44, "bader_charges_e": {"Ru1": 0.45, "C2": 0.03, "C6": 0.03, "C9": -0.07, "C10": -0.11, "C12": -0.13, "C14": -0.25, "C16": -0.21, "C18": -0.13, "C20": -0.11, "C22": -0.11, "C24": -0.07, "C26": 0.04, "C29": 0.05, "C32": -0.1}, "work_function_eV": {"the_layer_alone": 3.92, "with_it": 3.7}, "wavenumbers_cm-1": "73i 27 38 43 48 58 79 79 100 122 136 146 176 222 231 253 279 359 405 405 423 428 442 477 495 498 545 557 571 590 626 700 732 755 769 778 793 798 804 831 838 843 854 866 910 930 938 947 981 991 999 1021 1025 1046 1047 1081 1089 1113 1149 1156 1216 1223 1227 1251 1292 1301 1303 1315 1329 1333 1353 1359 1369 1384 1394 1402 1418 1425 1436 1438 1443 2571 2721 2878 2898 2902 2916 2933 2936 2966 2987 2994 3003 3013 3033 3052 3062 3067 3092", "to_the_nearest_spectators_Å": ["H19–H(l) 1.88", "H15–H(l) 1.97"], "structure_Å": "Ru1 0.00 0.00 4.13; C2 4.53 1.14 4.09; H3 5.35 1.78 4.46; H4 3.71 1.17 4.82; H5 4.91 0.11 4.06; C6 4.06 1.62 2.71; H7 3.81 2.69 2.75; H8 4.95 1.52 2.03; C9 2.86 0.87 2.20; C10 2.94 -0.59 2.10; H11 3.78 -1.07 2.58; C12 1.70 -1.33 2.02; H13 1.73 -2.38 2.33; C14 0.41 -0.67 2.04; H15 -0.52 -1.22 2.30; C16 0.35 0.80 2.05; H17 -0.63 1.33 2.04; C18 1.59 1.53 2.24; H19 1.56 2.54 2.64; C20 -0.67 -0.26 6.13; H21 0.00 -0.49 6.95; C22 -0.91 1.08 5.70; H23 -0.45 1.93 6.20; C24 -1.70 1.18 4.49; H25 -1.74 2.16 4.01; C26 -2.94 0.33 4.30; H27 -3.22 0.35 3.23; H28 -3.79 0.77 4.85; C29 -2.67 -1.12 4.76; H30 -3.38 -1.43 5.55; H31 -2.82 -1.82 3.91; C32 -1.24 -1.27 5.26; H33 -0.91 -2.30 5.43; Ru(s) 1.87 1.56 0.04; Ru(s) 3.21 -0.82 -0.05; Ru(s) 0.45 -0.87 -0.08; H(l) 0.46 4.01 2.25; H(l) -0.85 -3.12 2.71"}}, "notes": ["The clean face's top is no saddle.", "In RPBE the reactant lies above the free molecule at this structure, so barriers and rates from that state mean little there."], "doubts": ["The barrier to getting through the layer from the gas has no estimate here, and may be what limits this step."], "run_times": ["a search for a fragment's layers with the learned potential PET-MAD (208 atoms): 3,954 s on 16 vCPUs (AMD EPYC).", "anneals by molecular dynamics, and relaxations with a learned potential, and not DFT (136 atoms): 114 s on one shared H100.", "relaxations with a learned potential, and not DFT (136 atoms): 2 s on one shared H100.", "rev-vdW-DF2 relaxation of a slab in our DFT code, 4 runs (136 atoms): 252 to 344 s each on 16 vCPUs (AMD EPYC).", "rev-vdW-DF2 single point on a slab in our DFT code, with a search for lower electronic states, 3 runs (136 atoms): 95 to 1,304 s each on 16 vCPUs (AMD EPYC).", "a search for a fragment's poses with the learned potential PET-MAD (133 atoms): 677 s on 16 vCPUs (AMD EPYC).", "a search for a step's saddles with the learned potential PET-MAD, 2 runs (133 to 169 atoms): 4,969 to 5,518 s each on 16 vCPUs (AMD EPYC, Intel Xeon).", "a search for a fragment's poses among spectators with the learned potential PET-MAD (169 atoms): 624 s on 16 vCPUs (AMD EPYC).", "rev-vdW-DF2 search for a saddle and its ends in our DFT code, with the learned potential PET-MAD choosing the steps (169 atoms): 7,724 s on 16 vCPUs (AMD EPYC).", "r²SCAN+rVV10 single point on a slab in our DFT code, with a search for lower electronic states, 2 runs (136 to 169 atoms): 548 to 1,927 s each on 16 vCPUs (AMD EPYC, Intel Xeon).", "optB88-vdW single point on a slab in our DFT code, with a search for lower electronic states, 2 runs (136 to 169 atoms): 164 to 172 s each on 16 vCPUs (AMD EPYC).", "RPBE single point on a slab in our DFT code, with a search for lower electronic states, 2 runs (136 to 169 atoms): 134 to 215 s each on 16 vCPUs (AMD EPYC, Intel Xeon).", "a run of our DFT code that needed more memory (169 atoms): 444 s on 16 vCPUs (AMD EPYC).", "rev-vdW-DF2 single point on a slab in our DFT code, with a search for lower electronic states (169 atoms): 478 s on 32 vCPUs (AMD EPYC).", "rev-vdW-DF2 force constants of an adsorbate by finite differences in our DFT code, 6 runs (169 atoms): 1,310 to 3,149 s each on 16 vCPUs (AMD EPYC, Intel Xeon)."]}